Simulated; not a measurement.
{"series": "Cu(cyclo[CH2CH2CHCHCH2CHCHCH])* → Cu* + cyclo[CH2CH2CHCHCH2CHCHCH]*, on the clean faces of conductors", "what_changes": "the face", "about": "These values are gathered from the members' own records, and the series may have further members that aren't given here. A pair of members is compared in the methods that have both. The methods disagree on it if two put it in opposite orders, each by more than any stated margin, and it's otherwise too close to tell if one is within that margin. Signs are counted likewise. A percentage is null where the mean size is within the margin. Agreement between methods doesn't show that they're right.", "quantities": [{"quantity": "the reaction's energy, in eV", "methods_and_checks": ["Plane-wave PAW DFT. rev-vdW-DF2 made the structures and vibrations, from starts that learned potentials proposed, and r²SCAN+rVV10, optB88-vdW and RPBE are single points on those structures. optB88-vdW is close kin to rev-vdW-DF2, so their agreement shows little, and RPBE has no dispersion, so it binds large fragments too weakly. A star marks what is adsorbed. Each fragment is alone in its cell on a clean face, where a film that grows is crowded and rough. Energies are electronic, with no zero-point energy unless they say so. Against 9 binding energies of H, O and small molecules on Ru, Rh and Ir, derived from measurements, the mean absolute error was 0.33 eV (29% of the mean size) in rev-vdW-DF2, 0.49 (43%) in r²SCAN+rVV10, 0.33 (29%) in optB88-vdW and 0.29 (25%) in RPBE. In rev-vdW-DF2, all of them were too strong. RPBE's error is mostly that of NH₃ and two alkanes, which it binds too weakly or not at all. In rev-vdW-DF2, 7 differences between them of over 0.2 eV (0.61 on average) were 25% off, and 100% had the right sign. So rev-vdW-DF2 missed our pass mark (0.2 eV and 25%, with differences under 50% off and 85% right in sign). Trends between faces are barely tested. No measured case had a halogen, a precursor or a large ligand, or was on Mo or a compound. In all 26 whole reactions that were checked against tabulated enthalpies (of metal halides, carbonyls and RuO₄), all four methods put the way from the gaseous precursor to the film too far uphill, by a mean 1.6 to 1.9 eV a molecule (47% to 57% of the mean size). Their spread doesn't show this error, and how it's shared among the steps is unknown."], "members": [{"member": "Cu(111)", "rev-vdW-DF2": 0.41, "r²SCAN+rVV10": 0.41, "optB88-vdW": 0.4, "RPBE": 0.6}, {"member": "η₂-CuAl(001)", "rev-vdW-DF2": 0.12, "r²SCAN+rVV10": 0.42, "optB88-vdW": 0.02, "RPBE": 0.08}, {"member": "θ-CuAl₂(001)", "note": "Cu* moves distant atoms of the slab by up to 0.63 Å, so its energy may include a change of the face itself.", "rev-vdW-DF2": 0.14, "r²SCAN+rVV10": 0.27, "optB88-vdW": 0.08, "RPBE": 0.18}, {"member": "θ-CuAl₂(101)", "rev-vdW-DF2": 0.0, "r²SCAN+rVV10": 0.03, "optB88-vdW": 0.01, "RPBE": -0.1}], "agreement": {"margin": 0.05, "all methods but RPBE": {"on_each_member's_sign": {"agree": 2, "disagree": 0, "too_close_to_tell": 2}, "on_each_pair's_order": {"agree": 3, "disagree": 1, "too_close_to_tell": 2}}, "all methods": {"on_each_member's_sign": {"agree": 2, "disagree": 0, "too_close_to_tell": 2}, "on_each_pair's_order": {"agree": 3, "disagree": 1, "too_close_to_tell": 2}}, "r²SCAN+rVV10 against rev-vdW-DF2": {"on_each_member's_sign": {"agree": 3, "disagree": 0, "too_close_to_tell": 1}, "on_each_pair's_order": {"agree": 4, "disagree": 0, "too_close_to_tell": 2}, "mean_difference": 0.115, "mean_absolute_difference_as_percent_of_the_mean_size": 68.7, "mean_absolute_difference_in_changes_between_members_as_percent_of_their_mean_size": 80.0}, "optB88-vdW against rev-vdW-DF2": {"on_each_member's_sign": {"agree": 2, "disagree": 0, "too_close_to_tell": 2}, "on_each_pair's_order": {"agree": 4, "disagree": 0, "too_close_to_tell": 2}, "mean_difference": -0.04, "mean_absolute_difference_as_percent_of_the_mean_size": 26.9, "mean_absolute_difference_in_changes_between_members_as_percent_of_their_mean_size": 30.4}, "RPBE against rev-vdW-DF2": {"on_each_member's_sign": {"agree": 3, "disagree": 0, "too_close_to_tell": 1}, "on_each_pair's_order": {"agree": 5, "disagree": 0, "too_close_to_tell": 1}, "mean_difference": 0.0225, "mean_absolute_difference_as_percent_of_the_mean_size": 55.2, "mean_absolute_difference_in_changes_between_members_as_percent_of_their_mean_size": 76.0}}}, {"quantity": "the barrier, as the rise from the reactants to the highest of them, the top and the products, in eV", "methods_and_checks": ["Plane-wave PAW DFT. rev-vdW-DF2 made the structures and vibrations, from starts that learned potentials proposed, and r²SCAN+rVV10, optB88-vdW and RPBE are single points on those structures. optB88-vdW is close kin to rev-vdW-DF2, so their agreement shows little, and RPBE has no dispersion, so it binds large fragments too weakly. A star marks what is adsorbed. Each fragment is alone in its cell on a clean face, where a film that grows is crowded and rough. Energies are electronic, with no zero-point energy unless they say so. Against 15 barriers of small molecules on Ru, Rh, Ir and NiAl, derived from measurements (three are those of functionals that match molecular beams, one of them RPBE), the mean absolute error was 0.41 eV (46% of the mean size) in rev-vdW-DF2, 0.50 (55%) in r²SCAN+rVV10, 0.35 (39%) in optB88-vdW and 0.16 (18%) in RPBE. On average rev-vdW-DF2 put the 7 from the gas 0.56 eV (77%) too low, the 5 splittings on the surface 0.29 eV (31%) too low and the 3 recombinations 0.28 eV (22%) too high. In rev-vdW-DF2, 29 differences between them of over 0.2 eV (0.87 on average) were 58% off, and 86% had the right sign. So rev-vdW-DF2 missed our pass mark (0.2 eV and 25%, with differences under 50% off and 85% right in sign). RPBE met it. Trends between faces are barely tested. No measured case had a halogen, a precursor or a large ligand, or was on Mo or a silicide. In all 26 whole reactions that were checked against tabulated enthalpies (of metal halides, carbonyls and RuO₄), all four methods put the way from the gaseous precursor to the film too far uphill, by a mean 1.6 to 1.9 eV a molecule (47% to 57% of the mean size). Their spread doesn't show this error, and how it's shared among the steps is unknown."], "members": [{"member": "Cu(111)", "rev-vdW-DF2": 0.72, "r²SCAN+rVV10": 0.58, "optB88-vdW": 0.76, "RPBE": 1.41}, {"member": "η₂-CuAl(001)", "note": "On a rigid slab the saddle has no imaginary mode, so its lowest one is left out of the rates.", "rev-vdW-DF2": 0.44, "r²SCAN+rVV10": 0.6, "optB88-vdW": 0.39, "RPBE": 0.38}, {"member": "θ-CuAl₂(001)", "note": "Cu* moves distant atoms of the slab by up to 0.63 Å, so its energy may include a change of the face itself. On a rigid slab the saddle has no imaginary mode, so its lowest one is left out of the rates. The top moves an atom of the slab by 1.08 Å, so it doesn't simply lie on the face as that was cut.", "rev-vdW-DF2": 0.53, "r²SCAN+rVV10": 0.58, "optB88-vdW": 0.43, "RPBE": 0.49}, {"member": "θ-CuAl₂(101)", "note": "On a rigid slab the saddle has no imaginary mode, so its lowest one is left out of the rates. The top moves an atom of the slab by 1.14 Å, so it doesn't simply lie on the face as that was cut.", "rev-vdW-DF2": 0.49, "r²SCAN+rVV10": 0.37, "optB88-vdW": 0.45, "RPBE": 0.77}], "agreement": {"margin": 0.05, "all methods but RPBE": {"on_each_member's_sign": {"agree": 4, "disagree": 0}, "on_each_pair's_order": {"agree": 1, "disagree": 1, "too_close_to_tell": 4}}, "all methods": {"on_each_member's_sign": {"agree": 4, "disagree": 0}, "on_each_pair's_order": {"agree": 1, "disagree": 2, "too_close_to_tell": 3}}, "r²SCAN+rVV10 against rev-vdW-DF2": {"on_each_member's_sign": {"agree": 4, "disagree": 0}, "on_each_pair's_order": {"agree": 1, "disagree": 0, "too_close_to_tell": 5}, "mean_difference": -0.0125, "mean_absolute_difference_as_percent_of_the_mean_size": 21.6, "mean_absolute_difference_in_changes_between_members_as_percent_of_their_mean_size": 121.6}, "optB88-vdW against rev-vdW-DF2": {"on_each_member's_sign": {"agree": 4, "disagree": 0}, "on_each_pair's_order": {"agree": 3, "disagree": 0, "too_close_to_tell": 3}, "mean_difference": -0.0375, "mean_absolute_difference_as_percent_of_the_mean_size": 10.6, "mean_absolute_difference_in_changes_between_members_as_percent_of_their_mean_size": 48.9}, "RPBE against rev-vdW-DF2": {"on_each_member's_sign": {"agree": 4, "disagree": 0}, "on_each_pair's_order": {"agree": 4, "disagree": 0, "too_close_to_tell": 2}, "mean_difference": 0.217, "mean_absolute_difference_as_percent_of_the_mean_size": 49.1, "mean_absolute_difference_in_changes_between_members_as_percent_of_their_mean_size": 292.0}}}]}